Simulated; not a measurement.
{"formula": "Ca4GdO(BO3)3", "space_group": "Cm", "property": "relaxed structure and ground state", "method": {"name": "PBE0", "program": "dft", "in_general": "The crystal is relaxed with density functional theory in a plane-wave PAW code, using PBE0, a hybrid functional with a quarter of exact exchange, with spin. DFT starts from a learned potential's guess (PET-MAD or PET-OMat) where that lies near the starting structure, and from the starting structure too where the guess goes far. A few collinear magnetic orders are tried wherever a moment survives, and the relaxation keeps the starting symmetry unless such an order lowers it. All this is at 0 K, for perfectly ordered crystals, without zero-point energy, spin–orbit coupling, a Hubbard U or long-range dispersion forces. Here r²SCAN relaxes each crystal first and searches its magnetic orders. PBE0 then relaxes it again on a coarser k-mesh, and its energy is corrected to the usual mesh by the change that r²SCAN shows between the two. In HSE06, where we tested it, that leaves an error of about 2 meV per atom in an insulator, and up to 20 in a metal. Where both functionals give a crystal no moments and a gap of over 0.15 eV, and r²SCAN shows that the coarser mesh displaces its structure, that is corrected in the same way."}, "values": {"volume_Å3_per_atom": 12.56, "density_g_per_cm3": 3.74, "formation_energy_eV_per_atom": -3.09, "band_gap_eV": 6.87, "least_direct_gap_eV": 6.87, "magnetic_order": "antiferromagnetic", "net_spin_moment_μB_per_formula_unit": 0.0, "largest_atomic_spin_moment_μB": 6.85}, "structure": {"cell": {"a": 8.088, "b": 16.029, "c": 3.558, "beta": 101.35}, "sites": [["Ca", "4b", 0, 0.1128, 0], ["Ca", "4b", 0.1225, 0.318, 0.3314], ["Gd", "2a", 0.3594, 0, 0.6753], ["B", "2a", 0.7341, 0, 0.374], ["B", "4b", 0.3078, 0.1949, 0.7536], ["O", "2a", 0.1864, 0, 0.0946], ["O", "2a", 0.5603, 0, 0.2805], ["O", "4b", 0.1512, 0.1722, 0.5563], ["O", "4b", 0.3197, 0.4256, 0.4205], ["O", "4b", 0.3256, 0.2696, 0.9443], ["O", "4b", 0.4453, 0.1433, 0.7554]], "relaxed_in": "PBE0", "starting_structure": "a measured one from the Crystallography Open Database", "before_relaxation": {"space_group": "Cm", "cell": {"a": 8.078, "b": 15.981, "c": 3.552, "beta": 101.26}, "sites": [["Ca", "4b", 0, 0.1127, 0], ["Ca", "4b", 0.1203, 0.3184, 0.3258], ["Gd", "2a", 0.3585, 0, 0.6737], ["B", "2a", 0.7347, 0, 0.3748], ["B", "4b", 0.3076, 0.1944, 0.7556], ["O", "2a", 0.1844, 0, 0.0949], ["O", "2a", 0.5609, 0, 0.2824], ["O", "4b", 0.151, 0.1724, 0.5591], ["O", "4b", 0.3196, 0.4254, 0.4227], ["O", "4b", 0.3275, 0.2684, 0.951], ["O", "4b", 0.4447, 0.143, 0.7518]]}}, "measured": ["Measured at an unlisted temperature: a = 8.078 Å, b = 15.981 Å, c = 3.552 Å and β = 101.26° (Mougel et al., Journal of Materials Chemistry, 1998; COD 7209446). The relaxed volume is 0.6% larger. In the measured cell, the relaxed fractional coordinates put every atom within 0.04 Å of its measured place."], "notes_on_the_results": {"notes": ["Relaxed Ca₄GdO(BO₃)₃: space group Cm, 18 atoms in the primitive cell, 12.56 Å³ per atom, 3.74 g/cm³", "Neighbours: Ca1 has 6 O at 2.32 to 2.38 Å [CaO₆ octahedron, angles 80 to 101°]. Ca2 has 8 O at 2.33 to 2.96 Å. Gd has 6 O at 2.24 to 2.43 Å [GdO₆ octahedron, angles 77 to 105°; 2 more O at 3.22 Å]. B1 and B2 have 3 O at 1.37 to 1.38 Å. O1 has 2 Gd at 2.24 and 2.26 Å and 2 Ca at 2.34 Å. O2 has 1 B at 1.38 Å and 2 Gd at 2.35 and 2.43 Å. O3 and O4 have 1 B at 1.37 Å and 3 Ca at 2.32 to 2.47 Å. O5 has 1 B at 1.37 Å and 4 Ca at 2.34 to 2.89 Å. O6 has 1 B at 1.38 Å, 2 Ca at 2.34 and 2.36 Å and 1 Gd at 2.40 Å. The shortest Ca–B distance is 2.74 Å, Ca–Ca 3.56 Å, Gd–Gd 3.56 Å and Ca–Gd 3.79 Å.", "Formation energy: −3.090 eV per atom, from fcc Ca (space group Fm-3m), ferromagnetic hcp Gd (space group P6_3/mmc), α-rhombohedral B (space group R-3m) and O₂ molecules.", "Magnetism: antiferromagnetic, with no net moment. Spins are opposed in all of the Gd–Gd pairs at 3.56 Å. The moments within atomic spheres, whose radii are about 0.4 of each atom's shortest bond and so grow with it, are Gd ±6.85 μB. r²SCAN searched the magnetic orders from six collinear starts, and its best with opposed spins was then relaxed in PBE0, as were parallel spins. In PBE0 it lies 1.2 meV per Gd below them. In r²SCAN itself, the best order with opposed spins lies 2.0 meV per Gd below parallel spins.", "r²SCAN had relaxed the crystal to 12.50 Å³ per atom.", "Band gap (PBE0): 6.87 eV, direct. That is in the zone of the magnetic cell, which is twice as large as the crystal's primitive cell and folds its bands. On this structure r²SCAN's gap is 4.90 eV, and direct."]}, "run_times": {"this_calculation": ["r²SCAN single point, 6 runs (spin-polarised): from 29 s (18 atoms, 32 k-points, light settings) to 76 s (18 atoms, 48 k-points, light settings) on 4 vCPUs, summing to 5.5 min.", "r²SCAN single point, 10 runs (spin-polarised): from 10 s (36 atoms, 16 k-points, light settings) to 91 s (18 atoms, 192 k-points) on 16 vCPUs, summing to 6.2 min.", "r²SCAN relaxation (18 atoms, 48 k-points, spin-polarised, 7 steps): 54 s on 16 vCPUs (AMD EPYC).", "PBE0 single point, 4 runs (spin-polarised): from 2.2 min (18 atoms, 18 k-points) to 5.1 min (36 atoms, 9 k-points) on 16 vCPUs, summing to 15 min.", "PBEsol+U single point, 2 runs (spin-polarised): 9 s (18 atoms, 10 k-points) and 12 s (36 atoms, 6 k-points) on 4 vCPUs (AMD EPYC).", "PBE0 relaxation, 2 runs (spin-polarised): 11 min (18 atoms, 18 k-points, 7 steps) and 19 min (36 atoms, 9 k-points, 10 steps) on 16 vCPUs.", "r²SCAN single point with band energies, 2 runs (36 atoms, 90 k-points, spin-polarised): 98 s (bands at 28 k-points) and 2.5 min (bands at 66 k-points) on 16 vCPUs (Intel Xeon).", "PBE0 single point with band energies (36 atoms, 12 k-points, bands at 2 k-points, spin-polarised): 3.9 min on 16 vCPUs (AMD EPYC).", "Together these used 16 vCPU-hours."]}}